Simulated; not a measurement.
{"formula": "Pb3TiO6", "space_group": "Cmc2_1", "property": "spontaneous polarisation and its reversal", "method": {"name": "r²SCAN, by the Berry phase along a path from a relaxed non-polar structure, at 0 K", "program": "The DFT code, with our own scripts for that structure, the path, the branch and the barrier", "known_error": "In our tests on 22 ferroelectric phases, the polarisation at 0 K was typically 28% from the one measured at finite temperature and usually too high, by half or more in all five with barriers under 5 meV per atom. At worst it was 6.6 times the measured one in SrBi₂Ta₂O₉ and 3.5 times in Sn₂P₂S₆, or 1.9 and 2.3 times other published values, which we took up only after seeing those misses. No measurement tests the barrier or the field."}, "notes": ["The polarisation is the change from the reference, a non-polar structure halfway to the reversed crystal, on the one branch that the Berry phase follows over 7 points of a path from there to the crystal, which are interpolated and not relaxed. It is the charge that this route carries, and one that moves other atoms, or turns whole molecules, can give another size or the opposite sign.", "The reference was relaxed with its symmetry held, and is given with its own axes, origin and order of sites.", "The reference is the top of the path. Another route could be easier.", "The search went on to far references, which take a large shear, or a shift of over 1.2 Å for some atom or 0.56 Å as a root mean square.", "Of six far references that were found, DFT was given only the one that a learned potential, PET-OMat, chose after relaxing each itself. No value here is the potential's.", "References were sought only in the crystal's primitive cell. An antipolar order that needs a larger cell wasn't tried, and could lie far lower, even below the crystal.", "Where a cation has a lone pair, as Pb, Bi and Sn can, r²SCAN can greatly overstate the polar distortion, as it did in PbTiO₃ and Sn₂P₂S₆.", "Spin–orbit coupling, which the path leaves out, may narrow the gap along it, and if it closes the gap the polarisation doesn't hold.", "The remaining notes are on the crystal's structure and ground state.", "The gap in r²SCAN is typically 20 to 30% too narrow, by our tests."], "caution": "Some of these results are doubtful; see the notes after them.", "values": {"spontaneous_polarisation_μC_per_cm2": 14.5, "switching_barrier_upper_bound_meV_per_atom": 31.5, "polar_well_depth_upper_bound_meV_per_atom": -22.7, "ideal_switching_field_upper_bound_MV_per_cm": 144, "its_components_along_the_axes_μC_per_cm2": {"c": 14.4}, "quanta_between_branches_μC_per_cm2": {"c": 28.1}, "shifts_along_the_polarisation_Å": {"Pb1": -0.13, "Pb2": 0.13, "Ti": 0.24, "O1": -0.3, "O2": 0.35, "O3": 0.01, "O4": -0.03}, "reference_band_gap_eV": 1.09, "reference_energy_above_the_crystal_meV_per_atom": 31.5, "reference_structure": {"space_group": "C2/c", "cell": {"a": 8.622, "b": 13.837, "c": 5.542, "beta": 105.56}, "sites": [["Pb", "4e", 0, 0.0742, 0.25], ["Pb", "8f", 0.1836, 0.3909, 0.1842], ["Ti", "4e", 0, 0.7506, 0.25], ["O", "4c", 0.25, 0.25, 0], ["O", "4e", 0, 0.6242, 0.25], ["O", "8f", 0.0867, 0.1856, 0.5212], ["O", "8f", 0.1563, 0.0273, 0.0113]]}}, "structure": {"cell": {"a": 9.422, "b": 12.106, "c": 5.428}, "sites": [["Pb", "4a", 0, 0.092, 0], ["Pb", "8b", 0.1904, 0.3976, 0.0466], ["Ti", "4a", 0, 0.2729, 0.5668], ["O", "4a", 0, 0.234, 0.2396], ["O", "4a", 0, 0.4166, 0.5878], ["O", "8b", 0.1464, 0.0172, 0.2752], ["O", "8b", 0.1466, 0.2148, 0.7567]], "relaxed_in": "r²SCAN", "starting_structure": "a calculated one from the Alexandria database"}, "ground_state": {"method": "r²SCAN", "program": "dft", "energy_above_hull_meV_per_atom": 105, "magnetic_order": "none"}, "notes_on_the_results": {"notes": ["The shifts of the crystal's sites run from the reference to the crystal, and are measured from the mean of the O atoms. The largest shift in any direction is 0.78 Å, of O.", "The ideal field comes from the path's steepest slope of the energy against the polarisation, with the whole crystal turning over at once. That is 6.4 times the path's mean slope, against 1.5 in a simple double well. Much of it may therefore arise because the points between the ends aren't relaxed. Real crystals switch at far lower fields, by moving the walls between domains, if they don't break down first.", "The path has a gap at every point that was calculated.", "Another reference, in space group P2_1/m, lies 22.7 meV per atom below the crystal, so the crystal is at best metastable, and its polar well's depth is negative by at least that much. Its unrelaxed path's barrier is 53.6 meV per atom from the crystal's side and 76.3 from that lower structure's. It gives the same polarisation.", "Another reference, in space group C2/c, lies 260 meV per atom above the crystal. It gives no polarisation, since it has no gap, or one under 0.15 eV, in r²SCAN (whose gaps are usually too narrow).", "A far one, in space group P2_12_12, lies 193 meV per atom above the crystal. It gives no polarisation, since it has no gap, or one under 0.15 eV, in r²SCAN (whose gaps are usually too narrow)."]}, "run_times": {"this_property": ["r²SCAN relaxation, 11 runs (20 atoms): from 10 s (36 k-points, 2 steps) to 48 s (120 k-points, 8 steps) on 16 vCPUs, summing to 4.5 min.", "r²SCAN single point, 4 runs (20 atoms): from 12 s (336 k-points) to 27 s (144 k-points) on 16 vCPUs, summing to 68 s.", "r²SCAN single point with band energies, 5 runs (20 atoms, 36 k-points): from 12 s (bands at 47 k-points) to 21 s (bands at 93 k-points) on 16 vCPUs (Intel Xeon), summing to 75 s.", "r²SCAN single point with band energies (20 atoms, 36 k-points, bands at 22 k-points): 39 s on 4 vCPUs (Intel Xeon).", "r²SCAN single point with Berry-phase polarisation, 12 runs (20 atoms, 150 k-points): 10 to 32 s each on 16 vCPUs, summing to 3.8 min.", "r²SCAN single point with Berry-phase polarisation (20 atoms, 150 k-points): 61 s on 4 vCPUs (Intel Xeon).", "The learned potential PET-OMat, screening of polarisation-switching paths (20 atoms, 6 paths): 54 s on 4 vCPUs (AMD EPYC).", "Together these used 3.0 vCPU-hours."]}}